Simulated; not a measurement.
{"formula": "Hf3TiC4", "space_group": "Pm-3m", "property": "orbital make-up of the electronic states", "method": {"name": "r²SCAN, with Löwdin's projections of the states", "program": "our DFT code", "known_error": "In our tests on 61 crystals, our DFT code and VASP agreed within 0.05 eV on a centre and 1 point on a share nine times in ten, but another choice of orbitals often changes a share by 10 to 60% of itself, and typically moves a centre by 0.1 eV, or by 0.3 for an early metal's d and 0.7 for a metal's p."}, "notes": ["Our DFT code projects the states on free atoms' orbitals, made orthogonal by Löwdin's method, and our own script averages over energy, so counts and shares are approximate.", "A shell's centre is the mean energy of the middle 80% of its filled states, over all its element's atoms, and its marks are the means around their 10% and 90% points. Its count includes its share of the bonds, so a formally empty shell has one too.", "Energies are from the Fermi level, and states are counted down to −17 eV. A shell may have gaps between its marks, so its centre is a mean and needn't be a level. Weight in a distant band can pull a mark far out, and the centre too.", "Densities of states are of both spins, and are converged to about 5%, except beside narrow peaks and in dips. Those at the Fermi level are averaged over about 0.1 eV, so beside a steep edge they take in its tail.", "The rest of the states lies in shells that aren't named, such as most elements' outer s, or in no orbital, as between the atoms. Most metals' empty p shells aren't projected on, so their neighbours' counts and shares take in part of that weight.", "These states are calculated without spin–orbit coupling, which would split Hf 5d."], "values": {"filled_shells": {"Hf 5d": {"electrons_per_atom": 2.8, "centre_eV": null, "lower_mark_eV": null, "upper_mark_eV": -1.5}, "Ti 3d": {"electrons_per_atom": 2.6, "centre_eV": -2.67, "lower_mark_eV": null, "upper_mark_eV": -1.2}, "C 2p": {"electrons_per_atom": 3.3, "centre_eV": -2.86, "lower_mark_eV": -4.8, "upper_mark_eV": -1.2}}, "states_at_the_fermi_level_per_eV_per_atom": 0.12, "mean_states_per_eV_per_atom_in_ranges_from_the_fermi_level": {"−1.5 to 0 eV": 0.24, "−0.3 to 0 eV": 0.11, "0 to 0.3 eV": 0.12, "0 to 1.5 eV": 0.2}, "shares_at_the_fermi_level_percent": {"C 2p": 58, "Hf 5d": 23, "Ti 3d": 15, "the rest": 3}, "states_at_the_fermi_level_per_eV_per_atom_of_its_element": {"Hf 5d": 0.073, "Ti 3d": 0.14, "C 2p": 0.14}}, "structure": {"cell": {"a": 4.575}, "sites": [["Hf", "3c", 0, 0.5, 0.5], ["Ti", "1a", 0, 0, 0], ["C", "1b", 0.5, 0.5, 0.5], ["C", "3d", 0.5, 0, 0]], "relaxed_in": "r²SCAN", "starting_structure": "a calculated one from the Alexandria database"}, "ground_state": {"method": "r²SCAN", "program": "our DFT code", "energy_above_hull_meV_per_atom": 47, "magnetic_order": "none"}, "notes_on_the_results": {"notes": ["Part of Hf 5d lies far down, among the s bands, which pull its lower mark down to −10.5 eV, and can pull its centre too, which comes out at −3.91 eV, so neither is given as a value.", "Part of Ti 3d lies far down, among the s bands, which pull its lower mark down to −7.1 eV, so that isn't given as a value.", "Within 1.5 eV of the Fermi level the density of states, per eV and atom and averaged over about 0.1 eV, is highest (0.44) at the lower end of that range. Within 1.5 eV of the Fermi level it is lowest (0.11) at −0.15 eV."]}, "run_times": {"this_property": ["Our DFT code, r²SCAN single point with density of states (8 atoms, 8×8×8 k-mesh, 14×14×14 k-mesh for the density of states): 29 s on 4 vCPUs (AMD EPYC)."]}}